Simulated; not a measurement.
{"material": "La₀.₅Y₀.₅Al₀.₇₅In₀.₂₅O₃/La₀.₅Y₀.₅GaO₃ on LSAT(001)", "family": "junctions of perovskite oxides", "design": {"substrate": "LSAT", "face": "001", "first": "La0.5Y0.5Al0.75In0.25O3", "second": "La0.5Y0.5GaO3"}, "junction": "La₀.₅Y₀.₅Al₀.₇₅In₀.₂₅O₃/La₀.₅Y₀.₅GaO₃ on LSAT(001)", "structure": "perovskite", "substrate": "LSAT", "face": "(001)", "method": {"program": "dft", "version": "0.2.0 for most permittivities and relaxations of superlattices", "settings": "PAW at 520 eV. Each layer is relaxed in r²SCAN as a strained bulk crystal. Its band edges are those of a dielectric-dependent hybrid, which is PBE0 with its share of exact exchange set once to the inverse of the layer's electronic permittivity in r²SCAN. r²SCAN adds the shifts from a finer k-mesh and from spin–orbit coupling. The potentials at the atoms of an r²SCAN superlattice line up the two layers, whose middles are held while the interfaces relax, and the barriers are the mean of its two interfaces'."}, "check_against_measurements": {"summary": "The barrier for holes was compared with five measured junctions (Schafranek et al., 2011; Treske et al., 2015; Baniecki et al., 2017; Kim et al., 2019; Hoffmann et al., 2026), which are too few for a verdict. Two of the five are photoemission values that their authors think 0.3 and 0.4 eV too small, and two more junctions were left out since laboratories disagree. Its mean error was 0.58 eV in a value, more than the measured values' mean size of 0.34 eV, and 0.43 eV in a change between two junctions, which beats predicting no change (0.73 eV) only through one of the five. Two barriers calculated as 1.1 eV were measured as 0.16 and 0.30 eV, and one calculated as −0.54 eV as 0.15 eV. HSE06, which hadn't been chosen beforehand, did better on the same five, with 0.37 eV in a value and 0.16 eV in a change. The barrier for electrons did worse than predicting no change, with a mean error of 1.2 eV on six junctions, whose values were derived from valence offsets and gaps, or from tunnelling fits that their authors call underestimates (Kim et al., 2017 and 2019; Cho et al., 2021). Alloys and the gaps are unchecked.", "properties": {"barrier for holes": {"bar": "missed, with too few cases, an error in a change of 0.43 eV, against a bar of 0.35 and 0.73 for predicting no change, and an error in a value of 0.58 eV, against a bar of 0.17", "least_change_taken_as_resolved": "0.75 eV"}}, "failed": {"barrier for electrons": "an error in a change of 0.83 eV, against a bar of 0.13 and 0.27 for predicting no change"}}, "warnings": "An alloy is one small ordered cell, the interfaces are undoped, and the atoms don't vibrate. Whether a layer could be grown, or would relax its strain, separate or take another structure, is untested. Each bulk layer keeps a centre of inversion, so a ferroelectric is calculated unpolarised. The superlattice's free planes can polarise. In five junctions with a titanate, barring their moves in the plane changed the r²SCAN line-up by up to 0.05 eV. Relaxed in the DFT code's r²SCAN, eleven alloys' lattice constants lay from 0.1% below to 0.8% above the interpolated ones, so an alloy's strains can be out by that much. Two B cations in equal amounts are in rock-salt order, whose gap may be far from a random alloy's. The layers share an AO plane at one interface and a BO₂ plane at the other, and the barriers are the mean of the two. Those planes leave no charge even where the cations' valences differ, so any electron gas is left out.", "definitions": "The barrier for electrons is the second layer's conduction edge less the first's, and that for holes is the first's valence edge less the second's. Of the four methods, the last is the result, and the only one that the check against measurements speaks of. The substrate only sets the lattice in the plane. Strain is positive under tension, against a lattice that in an alloy is interpolated linearly between calculated ones.", "barriers_from_the_first_layer_into_the_second_eV": {"r²SCAN": {"electrons": -0.946, "holes": 0.167}, "HSE06": {"electrons": -0.952, "holes": 0.158}, "dielectric-dependent hybrid": {"electrons": -1.028, "holes": 0.067}, "that hybrid with spin–orbit coupling": {"electrons": -1.031, "holes": 0.068}}, "calculated_alignment": "between straddling and staggered, as one barrier is under 0.1 eV", "layers": [{"material": "La₀.₅Y₀.₅Al₀.₇₅In₀.₂₅O₃", "is_an_ordered_model_of_an_alloy": true, "strains_along_the_cell_vectors_in_the_plane_percent": [0.89, 0.89], "principal_strains_in_the_plane_percent": [0.89, 0.89], "strain_along_the_growth_percent": 0.45, "mean_bonds_A": {"In–O": 2.122, "Al–O": 1.941}, "mean_B_O_B_angles_degrees": {"in the plane": 153.0, "across the plane": 152.1}, "electronic_permittivity_r2scan": 4.14, "share_of_exact_exchange": 0.242, "orbitals_of_the_edges_r2scan": {"valence": {"O 2p": 0.955, "In 4d": 0.005, "La 5p": 0.02, "Y 4d": 0.008}, "conduction": {"O 2s": 0.028, "O 2p": 0.035, "In 5p": 0.006, "La 5d": 0.283, "La 4f": 0.383, "Y 4d": 0.256}}, "gap_eV": {"r²SCAN": 5.333, "HSE06": 6.368, "dielectric-dependent hybrid": 7.037, "that hybrid with spin–orbit coupling": 7.036}, "structure_before_relaxing_A": {"symbols": ["O", "O", "O", "O", "O", "O", "O", "O", "O", "O", "O", "O", "In", "Al", "Al", "Al", "La", "Y", "La", "Y"], "cell": [[5.463, 0.0, 0.0], [0.0, 5.463, 0.0], [0.0, 0.0, 7.618552]], "positions": [[1.229175, 1.502325, -0.190438], [3.960675, 1.229175, 0.190438], [1.502325, 4.233825, -0.190438], [4.233825, 3.960675, 0.190438], [0.273187, 0.0, 1.904638], [2.458313, 2.7315, 1.904638], [1.229175, 1.502325, 3.999714], [3.960675, 1.229175, 3.618838], [1.502325, 4.233825, 3.999714], [4.233825, 3.960675, 3.618838], [-0.273187, 0.0, 5.713914], [3.004687, 2.7315, 5.713914], [0.0, 0.0, 0.0], [2.7315, 2.7315, 0.0], [0.0, 0.0, 3.809276], [2.7315, 2.7315, 3.809276], [2.7315, 0.0, 1.904638], [0.0, 2.7315, 1.904638], [2.7315, 0.0, 5.713914], [0.0, 2.7315, 5.713914]]}, "structure_after_relaxing_A": {"symbols": ["O", "O", "O", "O", "O", "O", "O", "O", "O", "O", "O", "O", "In", "Al", "Al", "Al", "La", "Y", "La", "Y"], "cell": [[5.463, 0.0, 0.0], [0.0, 5.463, 0.0], [-0.089598, 0.041119, 7.693498]], "positions": [[1.084778, 1.773895, 7.262366], [3.735764, 1.190457, 0.296779], [1.637638, 4.313662, 7.396719], [4.288624, 3.730223, 0.431131], [0.355219, 0.230015, 2.067224], [2.193124, 2.768641, 1.96437], [1.131216, 1.593262, 4.205687], [3.914007, 1.2558, 3.574309], [1.459395, 4.248319, 4.119189], [4.242186, 3.910856, 3.487811], [5.018183, -0.188897, 5.626274], [3.180279, 2.735478, 5.729128], [0.0, -0.0, 0.0], [2.7315, 2.7315, -0.0], [-0.044799, 0.020559, 3.846749], [2.686701, 2.752059, 3.846749], [2.743904, -0.186417, 1.963123], [-0.07506, 2.522539, 2.026662], [2.629498, 0.227536, 5.730375], [-0.014538, 2.98158, 5.666836]]}}, {"material": "La₀.₅Y₀.₅GaO₃", "is_an_ordered_model_of_an_alloy": true, "strains_along_the_cell_vectors_in_the_plane_percent": [0.4, 0.4], "principal_strains_in_the_plane_percent": [0.4, 0.4], "strain_along_the_growth_percent": -0.14, "mean_bonds_A": {"Ga–O": 1.989}, "mean_B_O_B_angles_degrees": {"in the plane": 152.3, "across the plane": 150.8}, "electronic_permittivity_r2scan": 4.41, "share_of_exact_exchange": 0.227, "orbitals_of_the_edges_r2scan": {"valence": {"O 2p": 0.951, "La 5p": 0.023, "La 4f": 0.005, "Y 4d": 0.01}, "conduction": {"O 2s": 0.278, "O 2p": 0.121, "Ga 4s": 0.451, "La 5s": 0.009, "La 6s": 0.071, "La 4f": 0.006, "Y 4s": 0.005, "Y 5s": 0.051, "Y 4d": 0.007}}, "gap_eV": {"r²SCAN": 4.554, "HSE06": 5.575, "dielectric-dependent hybrid": 6.076, "that hybrid with spin–orbit coupling": 6.073}, "structure_before_relaxing_A": {"symbols": ["O", "O", "O", "O", "O", "O", "O", "O", "O", "O", "O", "O", "Ga", "Ga", "Ga", "Ga", "La", "Y", "La", "Y"], "cell": [[5.463, 0.0, 0.0], [0.0, 5.463, 0.0], [0.0, 0.0, 7.676392]], "positions": [[1.229175, 1.502325, -0.191903], [3.960675, 1.229175, 0.191903], [1.502325, 4.233825, -0.191903], [4.233825, 3.960675, 0.191903], [0.273159, 0.0, 1.919098], [2.458341, 2.7315, 1.919098], [1.229175, 1.502325, 4.030099], [3.960675, 1.229175, 3.646293], [1.502325, 4.233825, 4.030099], [4.233825, 3.960675, 3.646293], [-0.273159, 0.0, 5.757294], [3.004659, 2.7315, 5.757294], [0.0, 0.0, 0.0], [2.7315, 2.7315, 0.0], [0.0, 0.0, 3.838196], [2.7315, 2.7315, 3.838196], [2.7315, 0.0, 1.919098], [0.0, 2.7315, 1.919098], [2.7315, 0.0, 5.757294], [0.0, 2.7315, 5.757294]]}, "structure_after_relaxing_A": {"symbols": ["O", "O", "O", "O", "O", "O", "O", "O", "O", "O", "O", "O", "Ga", "Ga", "Ga", "Ga", "La", "Y", "La", "Y"], "cell": [[5.463, 0.0, 0.0], [0.0, 5.463, 0.0], [0.0, 0.0, 7.684081]], "positions": [[1.114679, 1.619525, 7.297699], [3.900984, 1.172139, 0.327238], [1.562016, 4.290861, 7.356843], [4.348321, 3.843475, 0.386382], [0.409356, 0.199369, 1.92102], [2.187411, 2.77291, 1.92102], [1.114679, 1.619525, 4.228422], [3.900984, 1.172139, 3.514802], [1.562016, 4.290861, 4.169279], [4.348321, 3.843475, 3.455659], [5.053644, -0.199369, 5.763061], [3.275589, 2.69009, 5.763061], [-0.0, 0.0, 0.0], [2.7315, 2.7315, 0.0], [-0.0, 0.0, 3.84204], [2.7315, 2.7315, 3.84204], [2.770626, -0.210095, 1.92102], [-0.067189, 2.463817, 1.92102], [2.692374, 0.210095, 5.763061], [0.067189, 2.999183, 5.763061]]}}], "superlattice": {"thicknesses_A": {"La₀.₅Y₀.₅Al₀.₇₅In₀.₂₅O₃": 21.2, "La₀.₅Y₀.₅GaO₃": 25.0}, "atoms_held": [1, 3, 6, 8, 11, 14, 17, 20, 23, 26, 29, 31, 34, 36, 39, 42, 45, 48, 51, 53, 56, 59, 63, 66, 70, 73, 76, 79, 82, 85, 89, 92, 95, 98, 102, 105, 108, 111, 115, 118], "structure_before_relaxing_A": {"symbols": ["O", "O", "O", "O", "O", "O", "O", "O", "O", "O", "O", "O", "O", "O", "O", "O", "O", "O", "O", "O", "O", "O", "O", "O", "O", "O", "O", "O", "O", "O", "O", "O", "O", "In", "In", "In", "Al", "Al", "Al", "Al", "Al", "Al", "Al", "Al", "La", "La", "La", "Y", "Y", "Y", "La", "La", "Y", "Y", "Y", "O", "O", "O", "O", "O", "O", "O", "O", "O", "O", "O", "O", "O", "O", "O", "O", "O", "O", "O", "O", "O", "O", "O", "O", "O", "O", "O", "O", "O", "O", "O", "O", "O", "O", "O", "O", "O", "O", "O", "Ga", "Ga", "Ga", "Ga", "Ga", "Ga", "Ga", "Ga", "Ga", "Ga", "Ga", "Ga", "Ga", "La", "La", "La", "Y", "Y", "Y", "La", "La", "La", "La", "Y", "Y", "Y"], "cell": [[5.463, 0.0, 0.0], [0.0, 5.463, 0.0], [-0.246394, 0.113077, 46.130383]], "positions": [[0.927981, 1.845853, 45.699251], [1.084778, 1.773895, 7.262366], [0.99518, 1.815014, 14.955864], [3.646166, 1.231576, 7.990277], [3.556568, 1.272695, 15.683775], [1.480841, 4.38562, 45.833604], [1.637638, 4.313662, 7.396719], [1.54804, 4.354781, 15.090217], [4.199026, 3.771342, 8.124629], [4.109428, 3.812461, 15.818127], [0.355219, 0.230015, 2.067224], [0.265621, 0.271134, 9.760722], [0.176023, 0.312253, 17.45422], [2.193124, 2.768641, 1.96437], [2.103526, 2.80976, 9.657868], [2.013928, 2.850879, 17.351366], [1.131216, 1.593262, 4.205687], [1.041618, 1.634381, 11.899185], [0.95202, 1.6755, 19.592683], [3.914007, 1.2558, 3.574309], [3.824409, 1.296919, 11.267807], [3.734811, 1.338038, 18.961305], [1.459395, 4.248319, 4.119189], [1.369797, 4.289438, 11.812687], [1.280199, 4.330557, 19.506185], [4.242186, 3.910856, 3.487811], [4.152588, 3.951975, 11.181309], [4.06299, 3.993094, 18.874807], [5.018183, 5.274103, 5.626274], [4.928585, 5.315222, 13.319772], [3.180279, 2.735478, 5.729128], [3.090681, 2.776597, 13.422626], [3.001083, 2.817716, 21.116124], [-0.0, 0.0, 0.0], [5.373402, 0.041119, 7.693498], [5.283804, 0.082238, 15.386996], [2.641902, 2.772619, 7.693498], [2.552304, 2.813738, 15.386996], [5.418201, 0.020559, 3.846749], [5.328603, 0.061678, 11.540247], [5.239005, 0.102797, 19.233745], [2.686701, 2.752059, 3.846749], [2.597103, 2.793178, 11.540247], [2.507505, 2.834297, 19.233745], [2.743904, 5.276583, 1.963123], [2.654306, 5.317702, 9.656621], [2.564708, 5.358821, 17.350119], [5.38794, 2.522539, 2.026662], [5.298342, 2.563658, 9.72016], [5.208744, 2.604777, 17.413658], [2.629498, 0.227536, 5.730375], [2.5399, 0.268655, 13.423873], [-0.014538, 2.98158, 5.666836], [5.358864, 3.022699, 13.360334], [5.269266, 3.063818, 21.053832], [0.868284, 1.732602, 22.691758], [0.868284, 1.732602, 30.375839], [0.868285, 1.732602, 38.05992], [3.654589, 1.285216, 23.405378], [3.654589, 1.285216, 31.089459], [3.654589, 1.285216, 38.77354], [3.900984, 1.172139, 0.327238], [1.315622, 4.403938, 22.750902], [1.315622, 4.403938, 30.434983], [1.315622, 4.403938, 38.119064], [4.101927, 3.956552, 23.464522], [4.101927, 3.956552, 31.148603], [4.101927, 3.956552, 38.832684], [4.348321, 3.843475, 0.386382], [0.162961, 0.312446, 24.99916], [0.162961, 0.312446, 32.683241], [0.162962, 0.312446, 40.367322], [1.941016, 2.885987, 24.99916], [1.941016, 2.885987, 32.683241], [1.941016, 2.885987, 40.367322], [0.868285, 1.732602, 27.306562], [0.868285, 1.732602, 34.990643], [0.868284, 1.732602, 42.674724], [3.654589, 1.285216, 26.592942], [3.654589, 1.285216, 34.277023], [3.654589, 1.285216, 41.961104], [1.315622, 4.403938, 27.247419], [1.315622, 4.403938, 34.9315], [1.315622, 4.403938, 42.615581], [4.101927, 3.956552, 26.533799], [4.101927, 3.956552, 34.21788], [4.101927, 3.956552, 41.901961], [4.80725, 5.376708, 21.15712], [4.80725, 5.376708, 28.841201], [4.80725, 5.376708, 36.525282], [4.80725, 5.376708, 44.209363], [3.029194, 2.803167, 28.841201], [3.029194, 2.803167, 36.525282], [3.029194, 2.803167, 44.209363], [5.216606, 0.113077, 23.07814], [5.216606, 0.113077, 30.762221], [5.216606, 0.113077, 38.446302], [2.485106, 2.844577, 23.07814], [2.485106, 2.844577, 30.762221], [2.485106, 2.844577, 38.446302], [2.7315, 2.7315, 0.0], [5.216606, 0.113077, 26.92018], [5.216606, 0.113077, 34.604261], [5.216606, 0.113077, 42.288342], [2.485106, 2.844577, 26.92018], [2.485106, 2.844577, 34.604261], [2.485106, 2.844577, 42.288342], [2.524232, 5.365982, 24.99916], [2.524232, 5.365982, 32.683241], [2.524231, 5.365982, 40.367322], [5.149416, 2.576894, 24.99916], [5.149417, 2.576894, 32.683241], [5.149416, 2.576894, 40.367322], [2.44598, 0.323172, 21.15712], [2.44598, 0.323172, 28.841201], [2.44598, 0.323172, 36.525282], [2.44598, 0.323172, 44.209363], [5.283794, 3.11226, 28.841201], [-0.179205, 3.11226, 36.525282], [-0.179205, 3.11226, 44.209363]]}, "structure_after_relaxing_A": {"symbols": ["O", "O", "O", "O", "O", "O", "O", "O", "O", "O", "O", "O", "O", "O", "O", "O", "O", "O", "O", "O", "O", "O", "O", "O", "O", "O", "O", "O", "O", "O", "O", "O", "O", "In", "In", "In", "Al", "Al", "Al", "Al", "Al", "Al", "Al", "Al", "La", "La", "La", "Y", "Y", "Y", "La", "La", "Y", "Y", "Y", "O", "O", "O", "O", "O", "O", "O", "O", "O", "O", "O", "O", "O", "O", "O", "O", "O", "O", "O", "O", "O", "O", "O", "O", "O", "O", "O", "O", "O", "O", "O", "O", "O", "O", "O", "O", "O", "O", "O", "Ga", "Ga", "Ga", "Ga", "Ga", "Ga", "Ga", "Ga", "Ga", "Ga", "Ga", "Ga", "Ga", "La", "La", "La", "Y", "Y", "Y", "La", "La", "La", "La", "Y", "Y", "Y"], "cell": [[5.463, 0.0, 0.0], [0.0, 5.463, 0.0], [-0.246394, 0.113077, 46.130383]], "positions": [[0.875499, 1.859613, 45.666906], [1.084778, 1.773895, 7.262366], [0.995272, 1.813204, 14.955932], [3.646166, 1.231576, 7.990277], [3.548853, 1.274643, 15.694499], [1.473526, 4.453236, 45.823708], [1.637638, 4.313662, 7.396719], [1.544135, 4.356766, 15.097207], [4.199026, 3.771342, 8.124629], [4.101354, 3.816013, 15.843977], [0.357781, 0.239439, 2.103756], [0.265621, 0.271134, 9.760722], [0.16254, 0.31885, 17.480014], [2.148121, 2.786997, 2.040539], [2.103526, 2.80976, 9.657868], [2.001426, 2.854952, 17.372262], [1.117522, 1.59493, 4.246712], [1.041618, 1.634381, 11.899185], [0.932211, 1.684224, 19.618987], [3.902545, 1.264934, 3.606816], [3.824409, 1.296919, 11.267807], [3.715932, 1.339241, 18.98274], [1.436264, 4.25032, 4.165019], [1.369797, 4.289438, 11.812687], [1.253772, 4.335979, 19.531457], [4.220646, 3.9216, 3.533906], [4.152588, 3.951975, 11.181309], [4.040151, 4.01377, 18.923221], [5.000874, 5.279476, 5.647644], [4.928585, 5.315222, 13.319772], [3.170136, 2.739716, 5.754362], [3.090681, 2.776597, 13.422626], [2.981674, 2.819384, 21.099279], [-0.013613, 0.017238, 0.025942], [5.373402, 0.041119, 7.693498], [5.279372, 0.086051, 15.401434], [2.641902, 2.772619, 7.693498], [2.546921, 2.815557, 15.394561], [5.409255, 0.022726, 3.87813], [5.328603, 0.061678, 11.540247], [5.229652, 0.117766, 19.281504], [2.66407, 2.758809, 3.895582], [2.597103, 2.793178, 11.540247], [2.479866, 2.831963, 19.242198], [2.727937, 5.274855, 2.01392], [2.654306, 5.317702, 9.656621], [2.555101, 5.365291, 17.363055], [5.358132, 2.519856, 2.093021], [5.298342, 2.563658, 9.72016], [5.192636, 2.613943, 17.458046], [2.624621, 0.230669, 5.749225], [2.5399, 0.268655, 13.423873], [-0.027882, 2.987828, 5.697533], [5.358864, 3.022699, 13.360334], [5.264518, 3.086477, 21.127737], [0.860361, 1.72676, 22.672033], [0.868284, 1.732602, 30.375839], [0.873092, 1.7328, 38.050711], [3.644712, 1.269329, 23.347941], [3.654589, 1.285216, 31.089459], [3.667017, 1.283051, 38.748472], [3.73604, 1.168861, 0.378316], [1.312164, 4.399313, 22.732514], [1.315622, 4.403938, 30.434983], [1.319991, 4.398839, 38.103406], [4.103426, 3.944446, 23.409298], [4.101927, 3.956552, 31.148603], [4.113788, 3.953324, 38.797677], [4.325882, 3.754605, 0.517909], [0.154387, 0.30845, 24.972818], [0.162961, 0.312446, 32.683241], [0.186524, 0.30365, 40.32504], [1.945857, 2.878858, 24.971633], [1.941016, 2.885987, 32.683241], [1.961353, 2.886444, 40.333975], [0.866081, 1.731042, 27.291584], [0.868285, 1.732602, 34.990643], [0.905599, 1.720928, 42.6113], [3.649461, 1.277291, 26.571226], [3.654589, 1.285216, 34.277023], [3.687787, 1.288448, 41.902505], [1.318755, 4.403571, 27.22828], [1.315622, 4.403938, 34.9315], [1.354211, 4.399383, 42.57287], [4.103578, 3.950372, 26.505717], [4.101927, 3.956552, 34.21788], [4.140472, 3.940413, 41.826088], [4.8452, 5.390535, 21.101039], [4.808122, 5.373312, 28.830315], [4.80725, 5.376708, 36.525282], [4.801983, 5.34311, 44.088024], [3.029777, 2.800836, 28.83024], [3.029194, 2.803167, 36.525282], [3.088697, 2.792191, 44.167319], [5.21899, 0.10732, 23.039926], [5.216606, 0.113077, 30.762221], [5.224483, 0.107403, 38.423153], [2.476114, 2.832629, 23.031751], [2.485106, 2.844577, 30.762221], [2.495576, 2.843584, 38.429567], [2.723408, 2.751469, 0.046005], [5.214445, 0.109843, 26.901208], [5.216606, 0.113077, 34.604261], [5.23726, 0.102964, 42.215908], [2.486332, 2.84044, 26.900405], [2.485106, 2.844577, 34.604261], [2.530189, 2.849442, 42.248192], [2.522683, 5.358744, 24.969276], [2.524232, 5.365982, 32.683241], [2.542864, 5.362477, 40.336788], [5.152086, 2.573093, 24.965372], [5.149417, 2.576894, 32.683241], [5.176024, 2.568589, 40.307275], [2.454933, 0.282899, 21.12447], [2.443686, 0.321677, 28.830597], [2.44598, 0.323172, 36.525282], [2.453444, 0.364141, 44.167932], [5.285489, 3.109756, 28.83195], [-0.179205, 3.11226, 36.525282], [-0.155555, 3.101778, 44.082576]]}}, "run_times": ["r²SCAN relaxation of a strained layer in the DFT code, 4 runs (20 atoms): 38 to 89 s each on 16 vCPUs (Intel Xeon).", "r²SCAN bands and permittivity of a strained layer in the DFT code, 2 runs (20 atoms): 152 to 158 s each on 16 vCPUs (Intel Xeon).", "r²SCAN, HSE06, dielectric-dependent hybrid and spin–orbit levels of a strained layer in the DFT code, 2 runs (20 atoms): 111 to 146 s each on 16 vCPUs (Intel Xeon).", "r²SCAN relaxation of the superlattice (120 atoms): 248 s on 16 vCPUs (Intel Xeon)."]}